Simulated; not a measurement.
{"formula": "RhNb5Te12", "space_group": "C2/m", "property": "orbital make-up of the electronic states", "method": {"name": "r²SCAN+rVV10, with Löwdin's projections of the states", "program": "our DFT code", "known_error": "In our tests on 61 crystals, our DFT code and VASP agreed within 0.05 eV on a centre and 1 point on a share nine times in ten, but another choice of orbitals often changes a share by 10 to 60% of itself, and typically moves a centre by 0.1 eV, or by 0.3 for an early metal's d and 0.7 for a metal's p."}, "notes": ["Our DFT code projects the states on free atoms' orbitals, made orthogonal by Löwdin's method, and our own script averages over energy, so counts and shares are approximate.", "A shell's centre is the mean energy of the middle 80% of its filled states, over all its element's atoms, and its marks are the means around their 10% and 90% points. Its count includes its share of the bonds, so a formally empty shell has one too.", "Energies are from the Fermi level, and states are counted down to −12 eV, or −17 for Nb 4d, Te 5s and Te 5p. A shell may have gaps between its marks, so its centre is a mean and needn't be a level. Weight in a distant band can pull a mark far out, and the centre too.", "Densities of states are of both spins, and are converged to about 5%, except beside narrow peaks and in dips. Those at the Fermi level are averaged over about 0.1 eV, so beside a steep edge they take in its tail.", "The rest of the states lies in shells that aren't named, such as most elements' outer s, or in no orbital, as between the atoms. Most metals' empty p shells aren't projected on, so their neighbours' counts and shares take in part of that weight.", "These states are calculated without spin–orbit coupling, which would split Te 5p."], "caution": "The crystal's structure or ground state is in some doubt; see the notes after the results.", "values": {"filled_shells": {"Rh 4d": {"electrons_per_atom": 8.3, "centre_eV": -2.92, "lower_mark_eV": -4.8, "upper_mark_eV": -1.2}, "Nb 4d": {"electrons_per_atom": 4.3, "centre_eV": -2.6, "lower_mark_eV": null, "upper_mark_eV": -0.5}, "Te 5s": {"electrons_per_atom": 1.8, "centre_eV": -11.42, "lower_mark_eV": -12.3, "upper_mark_eV": -7.5}, "Te 5p": {"electrons_per_atom": 4.1, "centre_eV": -3.08, "lower_mark_eV": -5.0, "upper_mark_eV": -1.0}}, "states_at_the_fermi_level_per_eV_per_atom": 0.44, "mean_states_per_eV_per_atom_in_ranges_from_the_fermi_level": {"−1.5 to 0 eV": 0.58, "−0.3 to 0 eV": 0.49, "0 to 0.3 eV": 0.41, "0 to 1.5 eV": 0.63}, "shares_at_the_fermi_level_percent": {"Nb 4d": 57, "Te 5p": 37, "Rh 4d": 2, "Te 5s": 1, "the rest": 3}, "states_at_the_fermi_level_per_eV_per_atom_of_its_element": {"Rh 4d": 0.17, "Nb 4d": 0.9, "Te 5s": 0.008, "Te 5p": 0.24}}, "structure": {"cell": {"a": 6.317, "b": 11.158, "c": 14.03, "beta": 97.63}, "sites": [["Rh", "2a", 0, 0, 0], ["Nb", "2d", 0, 0.5, 0.5], ["Nb", "4g", 0, 0.3649, 0], ["Nb", "4h", 0, 0.1664, 0.5], ["Te", "4i", 0.1277, 0, 0.3695], ["Te", "4i", 0.2616, 0, 0.8606], ["Te", "8j", 0.1254, 0.333, 0.3688], ["Te", "8j", 0.1896, 0.1707, 0.1195]], "relaxed_in": "r²SCAN+rVV10", "starting_structure": "a calculated one from the Alexandria database"}, "ground_state": {"method": "r²SCAN+rVV10", "program": "our DFT code", "energy_above_hull_meV_per_atom": 59, "magnetic_order": "ferromagnetic", "kind_of_order_is_decided_in_this_method": false}, "notes_on_the_results": {"notes": ["Part of Nb 4d lies far down, among the s bands, which pull its lower mark down to −6.9 eV, so that isn't given as a value.", "Within 1.5 eV of the Fermi level the density of states, per eV and atom and averaged over about 0.1 eV, is highest (1.06) at +1.35 eV. Within 1.5 eV of the Fermi level it is lowest (0.25) at +0.45 eV.", "The remaining notes are on the crystal's structure and ground state.", "The magnetic order is undecided, since the lowest states are too close to rank with confidence. DFT often gives a metal weak moments that the real one lacks, so this one's may not be real."]}, "run_times": {"this_property": ["Our DFT code, r²SCAN+rVV10 single point with density of states (18 atoms, 147 k-points, 720-point k-mesh for the density of states, spin-polarised): 8.7 min on 16 vCPUs (Intel Xeon)."]}}